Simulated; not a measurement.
{"formula": "TaCoGe", "space_group": "F-43m", "property": "band gap", "method": {"name": "HSE06, without phonons or spin–orbit coupling, but for the values that name the coupling", "program": "our DFT code", "known_error": "In our tests on eight compounds of Cr, Fe, Co or Ni without moments, HSE06's gap was always wider than the measured one, by 0.5 to 2.3 eV, about as much as it lay above plain r²SCAN's."}, "notes": ["The change that spin–orbit coupling makes to the gap is from HSE06 made self-consistent with it."], "structure": {"cell": {"a": 5.663}, "sites": [["Ta", "4a", 0, 0, 0], ["Co", "4c", 0.25, 0.25, 0.25], ["Ge", "4b", 0.5, 0.5, 0.5]], "relaxed_in": "r²SCAN", "starting_structure": "a calculated one from the Alexandria database"}, "values": {"band_gap_eV": 1.76, "gap_type": "indirect", "valence_top_at": "L", "conduction_bottom_at": "X", "least_direct_gap_eV": 2.29, "least_direct_gap_at": "X", "band_gap_with_spin_orbit_eV": 1.71, "least_direct_gap_with_spin_orbit_eV": 2.06}, "ground_state": {"method": "r²SCAN", "program": "our DFT code", "energy_above_hull_meV_per_atom": 0, "band_gap_eV": 1.39, "band_gap_with_spin_orbit_eV": 1.36, "magnetic_order": "none"}, "repeats": [{"of": "relaxation and ground state", "report": ["VASP relaxed TaCoGe again in r²SCAN, from our DFT code's structure but with its own starting spins, with VASP's own PAW files and energies of the elements. Our DFT code's values are in brackets.", "It has space group F-43m, with a = 5.661 Å (5.663 Å).", "Formation energy: −0.477 eV per atom (−0.474).", "Volume: 15.12 Å³ per atom (15.14).", "Gap in HSE06: 1.76 eV (1.76).", "Gap in r²SCAN: 1.40 eV (1.39).", "For the gap, VASP ran HSE06 on a coarse k-mesh. Its gap is corrected by the change in our DFT code's from that mesh to the ground state's, which is under 0.01 eV."], "run_times": {"this_calculation": ["The learned potential PET-OMat, finite-difference Hessian to precondition DFT's relaxation (3 atoms): 13 s on 4 vCPUs (Intel Xeon).", "Our DFT code, HSE06 single point with band energies (3 atoms, 4×4×4 k-mesh, bands at 2 k-points): 6 s on 16 vCPUs (AMD EPYC)."]}}], "run_times": {"this_property": ["Our DFT code, HSE06 single point with band energies (3 atoms, 7×7×7 k-mesh, bands at 4 k-points): 9 s on 16 vCPUs (AMD EPYC).", "Our DFT code, HSE06 single point (3 atoms, 4×4×4 k-mesh): 5 s on 16 vCPUs (AMD EPYC).", "Our DFT code, HSE06+SOC single point (3 atoms, 4×4×4 k-mesh): 12 s on 16 vCPUs (AMD EPYC).", "Together these used 6.9 vCPU-minutes."]}}